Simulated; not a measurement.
{"formula": "LiI", "space_group": "P6_3mc", "property": "Raman spectrum", "method": {"name": "harmonic modes at Γ, from force constants by displacements in r²SCAN+rVV10, and Born charges and Raman tensors by perturbation theory in r²SCAN, with Placzek's formula for a powder's areas at 532 nm and 300 K, off resonance", "program": "The DFT code, with our own scripts for the modes, their symmetries and their areas", "known_error": "In our tests on 40 insulators, half of 110 measured Raman lines were met within 1.4%, and nine in ten within 7%; the line of largest area was the one that is measured strongest in 8 of 10 crystals (whose spectra we took from memory), and no efficiency was set against a measured one."}, "notes": ["Strongest means of largest area. Widths aren't calculated, and a narrow line may stand taller.", "Only a few kinds of bond are examined in naming a mode's motion, so it may also stretch others.", "Stability away from Γ wasn't calculated.", "The values leave out spin–orbit coupling.", "The remaining notes are on the crystal's structure and ground state.", "The gap of a halide in r²SCAN+rVV10 is typically 25 to 35% too narrow, by our tests.", "With spin–orbit coupling a gap in r²SCAN+rVV10 is usually too narrow, so it needn't be nearer the real one than the gap without."], "caution": "Some of these results are doubtful; see the notes after them.", "structure": {"cell": {"a": 4.503, "c": 7.311}, "sites": [["Li", "2b", "1/3", "2/3", 0], ["I", "2b", "1/3", "2/3", 0.377]], "relaxed_in": "r²SCAN+rVV10", "starting_structure": "a calculated one from the Materials Project"}, "values": {"lines_allowed_by_symmetry": 4, "strongest_line_cm-1": 267, "strongest_line_percent_of_area": 45, "strongest_line_efficiency_1e-9_per_cm_per_sr": 7.6, "total_efficiency_1e-9_per_cm_per_sr": 17, "lines": [{"frequency_cm-1": 31, "symmetry": "E2", "area_percent_of_strongest": null, "kinetic_energy_and_motion": "I 95%"}, {"frequency_cm-1": 267, "symmetry": "A1", "area_percent_of_strongest": 100, "kinetic_energy_and_motion": "Li 95%; stretches Li–I"}, {"frequency_cm-1": 270, "symmetry": "E2", "area_percent_of_strongest": 75, "kinetic_energy_and_motion": "Li 95%; stretches Li–I"}, {"frequency_cm-1": 274, "symmetry": "E1", "area_percent_of_strongest": 49, "kinetic_energy_and_motion": "Li 95%; stretches Li–I"}], "optical_modes_by_where_symmetry_allows_them": {"Raman": "2E2", "Raman and infrared": "A1 + E1", "neither Raman nor infrared": "2B1"}, "mean_electronic_permittivity": 3.07}, "measured": ["Measured on LiI (Fm-3m): electronic permittivity 3.8.", "Measured on LiI (Fm-3m): electronic permittivity 3.8 (tabulated)."], "ground_state": {"method": "r²SCAN+rVV10", "program": "dft", "energy_above_hull_meV_per_atom": 0, "magnetic_order": "none"}, "notes_on_the_results": {"notes": ["Its lines under 50 cm⁻¹ aren't counted among the strongest, in the shares or in the efficiencies. They lie close to the laser's own line, and their areas go nearly as the inverse square of an unsure frequency. As calculated, and in percent of the strongest line above 50 cm⁻¹, the area is 360 at 31 cm⁻¹.", "The line at 270 cm⁻¹ is 75% as strong as the strongest, so the calculation's error could make them change places.", "In the vibration at 267 cm⁻¹, with the largest move of an atom taken as 0.1 Å, the first-order changes of length include −0.03 to +0.11 Å for Li–I (2.75 to 2.76 Å long).", "Polar modes are given at their transverse frequencies, with only the Raman area that is scattered within about 15 cm⁻¹ of those. Their longitudinal and oblique waves scatter at other frequencies, up to 339 cm⁻¹, and are left out of the lines, the total and the shares."]}, "run_times": {"this_property": ["r²SCAN+rVV10 finite-difference Γ-point phonons with their ground state (4 atoms, 100 k-points): 15 s on 4 vCPUs (AMD EPYC 9R45).", "r²SCAN DFPT permittivity and Born charges with their ground state (4 atoms, 100 k-points, further k-points of its own for the field's response): 14 s on 4 vCPUs (Intel Xeon Platinum 8488C).", "r²SCAN DFPT Raman tensors and χ⁽²⁾ with their ground state (4 atoms, 48 k-points, 245-point k-mesh for the density and further k-points of its own for the field's response): 22 s on 16 vCPUs (AMD EPYC).", "Together these used 7.8 vCPU-minutes."]}}